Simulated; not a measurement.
{"formula": "Ba2ScAlO5", "space_group": "Cm", "property": "large polarons", "method": {"name": "r²SCAN, by Fröhlich's model and Feynman's solution of it, from the band masses, the Born charges and the vibrations at Γ", "program": "dft", "known_error": "In our tests on six simple semiconductors and halides, the electrons' coupling lay within 20% of the value that follows from measurements in five (listed by Devreese, arXiv:cond-mat/0004497) and was half of it in CuCl (whose measured phonon we took from memory), and holes, edges of d or f bands and compounds of Pb, Bi or Po weren't tested."}, "notes": ["Masses are in electron masses, at the polar phonons' energy from each band edge, and α is the Fröhlich coupling. The model leaves out short-range forces, which can trap a carrier whatever its α.", "The remaining notes are on the crystal's structure and ground state.", "The gap in r²SCAN is typically 20 to 30% too narrow, by our tests."], "caution": "Some of these results are doubtful; see the notes after them.", "values": {"electron_frohlich_coupling": null, "electron_polaron_binding_meV": null, "electron_polaron_mass_m_e": null, "hole_frohlich_coupling": null, "hole_polaron_binding_meV": null, "hole_polaron_mass_m_e": null, "mean_longitudinal_polar_phonon_meV": null}, "structure": {"cell": {"a": 10.069, "b": 5.774, "c": 14.472, "beta": 90.61}, "sites": [["Ba", "2a", 0, 0, 0], ["Ba", "2a", 0.0024, 0, 0.2993], ["Ba", "2a", 0.3193, 0, 0.1497], ["Ba", "2a", 0.3504, 0, 0.658], ["Ba", "2a", 0.667, 0, 0.8343], ["Ba", "2a", 0.6768, 0, 0.4601], ["Sc", "2a", 0.008, 0, 0.5373], ["Sc", "2a", 0.3309, 0, 0.9075], ["Sc", "2a", 0.3377, 0, 0.3909], ["Al", "2a", 0.6447, 0, 0.0516], ["Al", "2a", 0.647, 0, 0.2439], ["Al", "2a", 0.9906, 0, 0.7732], ["O", "2a", 0.1653, 0, 0.7881], ["O", "2a", 0.1976, 0, 0.5095], ["O", "2a", 0.489, 0, 0.9925], ["O", "2a", 0.4933, 0, 0.3026], ["O", "2a", 0.9226, 0, 0.6606], ["O", "4b", 0.1182, 0.2871, 0.1475], ["O", "4b", 0.2372, 0.2665, 0.9845], ["O", "4b", 0.242, 0.2673, 0.311], ["O", "4b", 0.4252, 0.2499, 0.8236], ["O", "4b", 0.4386, 0.2415, 0.4714]], "relaxed_in": "r²SCAN", "starting_structure": "a calculated one from the Alexandria database"}, "ground_state": {"method": "r²SCAN", "program": "dft", "energy_above_hull_meV_per_atom": 71, "magnetic_order": "none"}, "notes_on_the_results": {"notes": ["A vibration at Γ is imaginary, at 51i cm⁻¹, so the crystal would distort. That vibration's kinetic energy is 89% O.", "ε∞ is 3.72. What follows is for the undistorted crystal, and leaves out any vibration that stays imaginary with the long wave's own field. By the others, 1/ε∞ − 1/ε₀, as a mean over directions, is 0.218. The longitudinal polar modes that screen most lie between 22 and 98 meV. One mean stands for them only roughly. Of all this, only ε∞ counts as a value.", "Electrons, at Γ: the conductivity mass is 0.73, and α uses ⟨√m⟩² = 0.73. Summed over the polar modes, α is 3.19, and with a mean phonon of 51 meV the length √(ħ/2mω) is 10.1 Å. The polaron is bound by 169 meV, and its mass is 1.4. None of these numbers for the electrons counts as a value, since the crystal would distort.", "Holes, at Γ: the conductivity mass is 2.8, and α uses ⟨√m⟩² = 7.0. Summed over the polar modes, α is 10.02, and with a mean phonon of 50 meV the length √(ħ/2mω) is 3.3 Å. The polaron is bound by 672 meV, and its mass is 3600. With the band's anisotropy, the coupling is taken to add to the polaron's mass as α = 16.67 would in a round band. By direction and band, the masses run from about 1.1 to 240 or more, so one mass stands for them only roughly. The polaron's binding and mass are unsure, since so strongly coupled a carrier may well trap itself and hop, which a large polaron's model doesn't describe. None of these numbers for the holes counts as a value, since the crystal would distort, and since in some directions their band turns back short of the energy at which its mass is fitted, which can make the conductivity mass several times too light."]}, "run_times": {"this_property": ["r²SCAN DFPT Γ-point phonons, permittivity and Born charges with their ground state (27 atoms, 50 k-points, further k-points of its own for the field's response): 3.8 min on 16 vCPUs (Intel Xeon).", "r²SCAN single point with band energies (27 atoms, 24 k-points, bands at 105 k-points): 41 s on 16 vCPUs (Intel Xeon).", "Together these used 71 vCPU-minutes."]}}